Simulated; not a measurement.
{"formula": "CoNi3Si4", "space_group": "Pm", "property": "surface energy and work function", "of": {"face": "(1 0 0)", "terminations": ["Si, with CoNi at 0.90 Å beneath it as cut", "Si, with 2 Ni at 0.94 Å beneath it as cut"]}, "method": {"name": "r²SCAN on a slab", "program": "dft", "known_error": "In our r²SCAN tests, work functions were 0.2 eV too low on average and up to 0.7 (37 faces of 16 crystals), and five elements' mean surface energies within 21% of measurement; compounds' are untested."}, "notes": ["The slab has no spin, so any moment that Co or Ni would take up at the face is left out.", "The surface stress is rough: in our test on one face of a metal, it went from 0.8 to 1.9 N/m with the mesh and the thickness.", "The cut breaks 27.1 Ni–Si (2.29 to 2.38 Å), 5.4 Co–Ni (2.64 Å), 5.4 Co–Si (2.24 Å) and 5.4 Ni–Ni (2.64 Å) bonds per nm², for the two new faces together.", "The slab's two sides differ, so its energy and stress are their means, and any pair of numbers is in the order of the terminations.", "The slab is bare and stoichiometric. A learned potential (PET-OMat) chose its cut and starting positions, from which r²SCAN relaxed it, with its middle held. A reconstruction may have been missed, and no other thickness was tried.", "The remaining notes are on the crystal's structure and ground state.", "r²SCAN puts the magnetic metals Cr, Fe and Co too low in energy beside many of their compounds, so one that has been made can seem unstable, most of all where that element is among its competing phases."], "structure": {"cell": {"a": 5.121, "b": 3.258, "c": 5.655, "beta": 90.17}, "sites": [["Co", "1a", 0, 0, 0], ["Ni", "1a", 0.4987, 0, 0.118], ["Ni", "1b", 0.013, 0.5, 0.6169], ["Ni", "1b", 0.5121, 0.5, 0.5003], ["Si", "1a", 0.3228, 0, 0.7329], ["Si", "1a", 0.8298, 0, 0.3821], ["Si", "1b", 0.1814, 0.5, 0.2266], ["Si", "1b", 0.6952, 0.5, 0.8909]], "relaxed_in": "r²SCAN", "starting_structure": "a calculated one from the Materials Project", "slab": {"atoms": 24, "thickness_A": 15.4, "surface_cell": {"a": 3.26, "b": 5.65, "gamma": 90.0}}}, "values": {"mean_surface_energy_J_per_m2": 2.64, "work_function_eV": [4.96, 4.98], "mean_tensile_surface_stress_averaged_over_directions_N_per_m": 1.8, "outer_atoms_move_out_from_slab_middle_A": [{"Si": -0.11}, {"Si": -0.11}]}, "ground_state": {"method": "r²SCAN", "program": "dft", "energy_above_hull_meV_per_atom": 8, "magnetic_order": "none"}, "notes_on_the_results": {"notes": ["Another cut of this face gives 2.5 J/m², as the mean of its two sides."]}, "run_times": {"this_property": ["The learned potential PET-OMat, first guess at the structure, which DFT may not use (8 atoms): 8 s on 4 vCPUs (Intel Xeon).", "The learned potential PET-OMat, screening and relaxations of candidate slabs, 3 runs (at most 112 atoms): from 72 s (1 face) to 6.6 min (14 faces) on 16 vCPUs (AMD EPYC), summing to 9.1 min.", "r²SCAN relaxation in a fixed cell (32 atoms, 48 k-points, cell with vacuum, 4 steps): 6 s on one H100 GPU.", "r²SCAN relaxation in a fixed cell, 3 runs (cell with vacuum): from 46 s (24 atoms, 84 k-points, 5 steps) to 2.4 min (48 atoms, 48 k-points, 5 steps) on 16 vCPUs (AMD EPYC), summing to 4.6 min.", "r²SCAN single point, 8 runs: from 25 s (8 atoms, 2,210 k-points) to 3.3 min (48 atoms, 99 k-points, cell with vacuum) on 16 vCPUs (AMD EPYC), summing to 11 min.", "Together these used 6.5 vCPU-hours and 6 s of an H100.", "These runs were for 4 cuts of its faces together."]}}